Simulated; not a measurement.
{"formula": "Na2Pb3HfSe6", "space_group": "C2/m", "property": "orbital make-up of the electronic states", "method": {"name": "r²SCAN+rVV10, with Löwdin's projections of the states", "program": "our DFT code", "known_error": "In our tests on 61 crystals, our DFT code and VASP agreed within 0.05 eV on a centre and 1 point on a share nine times in ten, but another choice of orbitals often changes a share by 10 to 60% of itself, and typically moves a centre by 0.1 eV, or by 0.3 for an early metal's d and 0.7 for a metal's p."}, "notes": ["Our DFT code projects the states on free atoms' orbitals, made orthogonal by Löwdin's method, and our own script averages over energy, so counts and shares are approximate.", "A shell's centre is the mean energy of the middle 80% of its filled states, over all its element's atoms, and its marks are the means around their 10% and 90% points. Its count includes its share of the bonds, so a formally empty shell has one too.", "Energies are from the valence-band top, and states are counted down to −17 eV. A shell may have gaps between its marks, so its centre is a mean and needn't be a level. Weight in a distant band can pull a mark far out, and the centre too.", "The shares of the highest filled and the lowest empty state are means over any states that are degenerate with them. Those within 0.3 eV can differ, since a flatter band nearby can outweigh that state.", "The rest of the states lies in shells that aren't named, such as most elements' outer s, or in no orbital, as between the atoms. Most metals' empty p shells aren't projected on, so their neighbours' counts and shares take in part of that weight.", "These states are calculated without spin–orbit coupling, which would split Hf 5d, Pb 6p and Se 4p.", "The remaining notes are on the crystal's structure and ground state.", "Without spin–orbit coupling, the gap in r²SCAN+rVV10 of a compound of Pb, Bi or Po can be far wider than the real one, as it is in PbTe and Bi₂Te₃.", "With spin–orbit coupling a gap in r²SCAN+rVV10 is usually too narrow, so it needn't be nearer the real one than the gap without."], "values": {"filled_shells": {"Pb 6s": {"electrons_per_atom": 1.9, "centre_eV": -7.61, "lower_mark_eV": -9.6, "upper_mark_eV": -1.7}, "Pb 6p": {"electrons_per_atom": 1.6, "centre_eV": null, "lower_mark_eV": null, "upper_mark_eV": -1.9}, "Hf 5d": {"electrons_per_atom": 2.6, "centre_eV": null, "lower_mark_eV": null, "upper_mark_eV": -1.6}, "Se 4p": {"electrons_per_atom": 4.7, "centre_eV": -2.63, "lower_mark_eV": -4.8, "upper_mark_eV": -1.2}}, "shares_within_0.3_eV_of_the_valence_band_top_percent": {"Se 4p": 77, "Pb 6s": 16, "Pb 6p": 3, "Hf 5d": 2, "the rest": 2}, "shares_within_0.3_eV_of_the_conduction_band_bottom_percent": {"Hf 5d": 41, "Pb 6p": 36, "Se 4p": 8, "the rest": 16}, "shares_of_the_highest_filled_state_percent": {"Se 4p": 80, "Pb 6s": 18, "Pb 6p": 1, "the rest": 2}, "shares_of_the_lowest_empty_state_percent": {"Pb 6p": 49, "Hf 5d": 19, "Se 4p": 2, "the rest": 29}}, "structure": {"cell": {"a": 7.32, "b": 12.585, "c": 7.244, "beta": 109.15}, "sites": [["Na", "4g", 0, 0.1671, 0], ["Pb", "2c", 0, 0, 0.5], ["Pb", "4h", 0, 0.3341, 0.5], ["Hf", "2b", 0, 0.5, 0], ["Se", "4i", 0.2737, 0, 0.2358], ["Se", "8j", 0.2271, 0.3486, 0.2215]], "relaxed_in": "r²SCAN+rVV10", "starting_structure": "a calculated one from the Alexandria database"}, "ground_state": {"method": "r²SCAN+rVV10", "program": "our DFT code", "energy_above_hull_meV_per_atom": 33, "magnetic_order": "none"}, "notes_on_the_results": {"notes": ["Part of Pb 6p lies far down, among the s bands, which pull its lower mark down to −12.8 eV, and can pull its centre too, which comes out at −4.35 eV, so neither is given as a value.", "Part of Hf 5d lies far down, among the s bands, which pull its lower mark down to −10.9 eV, and can pull its centre too, which comes out at −3.63 eV, so neither is given as a value."]}, "run_times": {"this_property": ["Our DFT code, r²SCAN+rVV10 single point with density of states (12 atoms, 4×4×4 k-mesh, 648-point k-mesh for the density of states): 59 s on 16 vCPUs (Intel Xeon)."]}}